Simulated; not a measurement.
{"formula": "Sc2Zr2O7", "space_group": "C2/m", "property": "surface energy and band edges", "of": {"face": "(1 1 1)", "termination": "O, with O at 0.18 Å and Sc at 0.43 Å beneath it as cut"}, "method": {"name": "r²SCAN on a slab, with HSE06 for the band edges that are marked so", "program": "dft", "known_error": "In our tests on ten faces, ionisation energies were on average 0.4 eV off in HSE06 and 0.8 in r²SCAN, and up to 1.1 and 1.7 too low (MgO), and seven faces' affinities 0.3 and 0.4 eV off on average, and up to 0.9 and 1.2; the surface energy is untested."}, "notes": ["The band edges are the crystal's own, and leave out the face's states in the gap.", "The cut breaks 4.4 Sc–O (2.04 Å) and 4.4 Zr–O (2.07 Å) bonds per nm², for the two new faces together.", "The slab is bare and stoichiometric. A learned potential (PET-OMat) chose its cut and starting positions, from which r²SCAN relaxed it, with its middle held. A reconstruction may have been missed.", "The remaining notes are on the crystal's structure and ground state.", "The gap in r²SCAN is typically 20 to 30% too narrow, by our tests."], "caution": "Some of these results are doubtful; see the notes after them.", "structure": {"cell": {"a": 6.707, "b": 8.922, "c": 5.479, "beta": 100.57}, "sites": [["Sc", "4g", 0, 0.3113, 0], ["Zr", "4i", 0.2578, 0, 0.3969], ["O", "2c", 0, 0, 0.5], ["O", "4i", 0.4442, 0, 0.7438], ["O", "8j", 0.2284, 0.1846, 0.1953]], "relaxed_in": "r²SCAN", "starting_structure": "a calculated one from the Alexandria database", "slab": {"atoms": 55, "thickness_A": 17.6, "surface_cell": {"a": 5.58, "b": 8.24, "gamma": 83.4}}}, "values": {"surface_energy_J_per_m2": 0.91, "ionisation_energy_eV": 6.73, "electron_affinity_eV": 1.86, "ionisation_energy_hse06_eV": 7.43, "electron_affinity_hse06_eV": 1.48, "gap_at_face_eV": 4.64, "filled_surface_states_above_valence_top_eV": 0.23, "tensile_surface_stress_averaged_over_directions_N_per_m": 1.4, "outer_atoms_move_out_from_slab_middle_A": {"O": -0.12}}, "ground_state": {"method": "r²SCAN", "program": "dft", "energy_above_hull_meV_per_atom": 178, "magnetic_order": "none"}, "notes_on_the_results": {"notes": ["The surface stress isn't converged with thickness: a thinner slab gives 1.6 N/m."]}, "run_times": {"this_property": ["The learned potential PET-OMat, first guess at the structure, which DFT may not use (11 atoms): 10 s on 4 vCPUs (AMD EPYC).", "The learned potential PET-OMat, screening and relaxations of candidate slabs, 3 runs (at most 128 atoms): from 53 s (1 face) to 8.3 min (14 faces) on 16 vCPUs, summing to 11 min.", "r²SCAN relaxation in a fixed cell, 6 runs (cell with vacuum): from 13 s (22 atoms, 9 k-points, 6 steps) to 26 s (33 atoms, 9 k-points, 6 steps) on 16 vCPUs (Intel Xeon), summing to 2.1 min.", "r²SCAN single point, 4 runs (cell with vacuum): from 18 s (33 atoms, 12 k-points) to 30 s (55 atoms, 12 k-points) on 16 vCPUs (Intel Xeon), summing to 92 s.", "r²SCAN single point, 8 runs: from 11 s (11 atoms, 84 k-points) to 45 s (33 atoms, 6 k-points, cell with vacuum) on 4 vCPUs (Intel Xeon), summing to 3.5 min.", "r²SCAN single point with band energies, 3 runs (cell with vacuum): from 36 s (33 atoms, 16 k-points, bands at 38 k-points) to 86 s (55 atoms, 12 k-points, bands at 29 k-points) on 16 vCPUs (Intel Xeon), summing to 2.9 min.", "r²SCAN single point with band energies, 2 runs (11 atoms, bands at 1 k-point): 7 s (36 k-points) and 9 s (48 k-points) on 4 vCPUs (Intel Xeon).", "HSE06 single point with band energies (11 atoms, 36 k-points, bands at 5 k-points): 10 s on 16 vCPUs (Intel Xeon).", "HSE06 single point, 3 runs (cell with vacuum): from 22 s (22 atoms, 9 k-points) to 58 s (33 atoms, 6 k-points) on 16 vCPUs (Intel Xeon), summing to 1.9 min.", "Together these used 5.4 vCPU-hours.", "These runs were for 3 cuts of its faces together."]}}